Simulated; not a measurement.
{"formula": "Am4NiCu3", "space_group": "Pm", "property": "orbital make-up of the electronic states", "method": {"name": "r²SCAN, with Löwdin's projections of the states", "program": "our DFT code", "known_error": "In our tests on 61 crystals, our DFT code and VASP agreed within 0.05 eV on a centre and 1 point on a share nine times in ten, but another choice of orbitals often changes a share by 10 to 60% of itself, and typically moves a centre by 0.1 eV, or by 0.3 for an early metal's d and 0.7 for a metal's p."}, "notes": ["Our DFT code projects the states on free atoms' orbitals, made orthogonal by Löwdin's method, and our own script averages over energy, so counts and shares are approximate.", "A shell's centre is the mean energy of the middle 80% of its filled states, over all its element's atoms, and its marks are the means around their 10% and 90% points. Its count includes its share of the bonds, so a formally empty shell has one too.", "Energies are from the Fermi level, and states are counted down to −12 eV, or −17 for Am 6d. A shell may have gaps between its marks, so its centre is a mean and needn't be a level. Weight in a distant band can pull a mark far out, and the centre too.", "In reality the 5f states of Am are much changed by spin–orbit coupling and by correlation, which are left out, so their figures are only a rough guide.", "Densities of states are of both spins, and are converged to about 5%, except beside narrow peaks and in dips. Those at the Fermi level are averaged over about 0.1 eV, so beside a steep edge they take in its tail.", "The rest of the states lies in shells that aren't named, such as most elements' outer s, or in no orbital, as between the atoms. Most metals' empty p shells aren't projected on, so their neighbours' counts and shares take in part of that weight.", "The d shell of Am is wide enough to take in part of the neighbours' states, so its weight in the filled states and at the Fermi level can be too high.", "The remaining notes are on the crystal's structure and ground state.", "Nearly all the compounds of Am from which the hull is built are copies of like elements' compounds, so a missing competing phase is likelier than usual.", "A partly filled 5f shell has several states in r²SCAN, and a calculation can end in one that is up to 0.1 eV per atom above the lowest, with another gap and another ranking of the magnetic orders. In our tests, r²SCAN's volumes for metals with moments on americium ran from 4 to 15% too large. In our tests against measurement, r²SCAN bound trivalent americium too weakly, by about 0.8 eV for each Am atom, and tetravalent by 0.4. So it can make americium divalent where it really isn't.", "The ground state's moments on americium are the spins alone, without the orbital moments that spin–orbit coupling brings. In trivalent americium, the usual kind, the orbital moment cancels the spin, so americium may really have no moment.", "DFT can miss strong correlation in the 5f bands of americium, so the real states at the Fermi level may be quite different.", "r²SCAN can give a metal moments that are too large, or that the real one lacks, and can choose the wrong order."], "caution": "The crystal's structure or ground state is in some doubt; see the notes after the results.", "structure": {"cell": {"a": 5.719, "b": 4.125, "c": 7.611, "beta": 90.96}, "sites": [["Am", "1a", 0, 0, 0], ["Am", "1a", 0.2683, 0, 0.4939], ["Am", "1b", 0.504, 0.5, 0.8584], ["Am", "1b", 0.7598, 0.5, 0.3406], ["Ni", "1a", 0.4887, 0, 0.1398], ["Cu", "1a", 0.7763, 0, 0.6383], ["Cu", "1b", 0.273, 0.5, 0.205], ["Cu", "1b", 0.9913, 0.5, 0.7042]], "relaxed_in": "r²SCAN", "starting_structure": "a guess, made by putting other elements into another crystal's structure, with its cell estimated from like compounds, by learned potentials and a fit to DFT's volumes"}, "values": {"filled_shells": {"Am 6d": {"electrons_per_atom": 2.0, "centre_eV": -2.19, "lower_mark_eV": -4.3, "upper_mark_eV": -0.4}, "Am 5f": {"electrons_per_atom": 6.7, "centre_eV": -0.64, "lower_mark_eV": -1.2, "upper_mark_eV": -0.4}, "Ni 3d": {"electrons_per_atom": 8.9, "centre_eV": -1.71, "lower_mark_eV": -2.7, "upper_mark_eV": -0.8}, "Cu 3d": {"electrons_per_atom": 9.7, "centre_eV": -3.27, "lower_mark_eV": -3.8, "upper_mark_eV": -2.4}}, "states_at_the_fermi_level_per_eV_per_atom": 0.78, "mean_states_per_eV_per_atom_in_ranges_from_the_fermi_level": {"−1.5 to 0 eV": 2.75, "−0.3 to 0 eV": 0.97, "0 to 0.3 eV": 0.69, "0 to 1.5 eV": 0.84}, "shares_at_the_fermi_level_percent": {"Am 6d": 40, "Am 5f": 32, "Ni 3d": 8, "Cu 3d": 4, "the rest": 16}, "states_at_the_fermi_level_per_eV_per_atom_of_its_element": {"Am 6d": 0.63, "Am 5f": 0.51, "Ni 3d": 0.51, "Cu 3d": 0.073}}, "ground_state": {"method": "r²SCAN", "program": "our DFT code", "energy_above_hull_meV_per_atom": 19, "magnetic_order": "ferrimagnetic"}, "notes_on_the_results": {"notes": ["Within 1.5 eV of the Fermi level the density of states, per eV and atom and averaged over about 0.1 eV, is highest (5.56) at −0.50 eV. It stays above half of that from −0.93 to −0.33 eV. Within 1.5 eV of the Fermi level it is lowest (0.58) at +0.30 eV.", "The remaining notes are on the crystal's structure and ground state.", "Spin–orbit coupling takes the ground state's density of states at the Fermi level from 0.78 to 1.19 per eV per atom. So large a change may come from a sharp peak, and is then unreliable."]}, "run_times": {"this_property": ["Our DFT code, r²SCAN single point with density of states (8 atoms, 270 k-points, 1,728-point k-mesh for the density of states, spin-polarised): 4.5 min on 16 vCPUs (Intel Xeon)."]}}